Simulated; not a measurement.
{"material": "amorphous SiO₂/largely crystalline HfO₂ with an oxide layer of 75% Y and 25% Mg", "family": "dipole layers between amorphous silica and largely crystalline hafnia", "design": {"dopant": "Mg", "codopant": "Y", "share": 75}, "added_cations_1e14_per_cm2": {"Mg": 1.81, "Y": 5.44}, "method": "Learned potentials made this structure. NEP89 quenched the two films, and PET-MAD relaxed them, and then, with every mass set to 25 u, melted the middle of the stack at 5000 K, held it at 3200 K for 4.5 ps, cooled it to 1400 K in 9 ps and then to 100 K, and relaxed it. r²SCAN at 500 eV (PAW, Γ point, dipole correction) then relaxed it for up to 12 steps, towards 0.12 eV/Å. Atoms tagged 0 stayed where the potentials put them, and those tagged 2 moved as one body. The undoped stacks' and crystalline oxides' values were calculated beforehand in the DFT code, with the same PAW files. A threshold shift is the vacuum step of a blank, which is the same stack with a layer of HfO₂, less this stack's.", "check_against_measurements": "This method missed its check: for six elements, differences between mean shifts were 0.32 V off, where 0.25 was allowed and predicting no change gives 0.44. That supports a large change's direction, and not its size. The other quantities are unchecked. Measured with Y alone, in other stacks: −0.14 V for 0.1 nm of its oxide, and −0.22 V for 0.7 nm (Zheng et al., IEEE Transactions on Electron Devices, 2022).", "limits": "There is no silicon channel, gate metal or fixed charge, and the layer was put at the interface by hand. The potentials have no explicit long-range electrostatics. PET-MAD's energies favour large dipoles more than r²SCAN's do, so it probably exaggerates differences between layers. The slab's free faces can set its gap. The melt's height is fixed by an assumed volume for each oxide, which the added thickness mostly repeats.", "note": "This is one small glass. Its step scatters from glass to glass by 0.6 to 1.2 V, depending on the layer, so only the mean of many is a prediction. A state's shares are as the DFT code divides it among the atoms, and another division would give other shares.", "zero_of_the_shifts": "The blank only adds HfO₂ to HfO₂, which should shift nothing, yet its vacuum step lies 0.26 ± 0.05 V from that of the stack with no layer, for an unknown cause. So the zero of these shifts is unsure by about that much, and those from the blank were mostly more negative than the measured ones.", "threshold_shift_of_all_cells_V": {"mean": -0.417, "standard_error": 0.074, "cells": 127, "mean_from_the_stack_with_no_layer": -0.151}, "r2SCAN": {"vacuum_step_hafnia_less_silica_eV": -1.962, "slab_gap_eV": 2.406, "highest_filled_state_shares": {"Si": 0.06, "O": 0.94, "Hf": 0.0, "Mg": 0.0, "Y": 0.0}, "lowest_empty_state_shares": {"Si": 0.0, "O": 0.41, "Hf": 0.57, "Mg": 0.0, "Y": 0.01}, "threshold_shift_V": -0.013, "largest_force_left_eV_per_angstrom": 0.07, "dopants": {"Mg": {"effective_coordination_number": 3.95, "oxygen_bond_angstrom": 2.012, "share_of_its_oxygens_on_Si": 0.14, "share_of_its_oxygens_on_Hf": 0.57}, "Y": {"effective_coordination_number": 5.24, "oxygen_bond_angstrom": 2.282, "share_of_its_oxygens_on_Si": 0.59, "share_of_its_oxygens_on_Hf": 0.44}}, "Si_O_Si_bridges": 42, "oxygens_on_one_Si": 12, "O_O_bonds": 0}, "structure_from_the_learned_potentials": {"cell_angstrom": [10.5, 10.5, 29.0], "elements": "Si Si O O O Si O Si Si O O Si O O Si O O O O O O Si O O Si Si Si Si O O O Si O O O O Si O Si O O O O O Si O O O Si O O Si O Si O O Si O O O Si O Si O O O O O Si O Si O O O O Hf O Hf O Hf O O Hf O Hf Hf O O Hf O O O Hf O Hf O Hf O O O Hf O Hf O Hf Hf O Hf O O O O O O O O O O O O Hf O O O O Hf Hf O O Hf O O O Hf Hf Hf O Hf O O Hf O O O Mg Y O Y O Y O Y Mg O O O O O O Y Y O O", "tags": "0110110001000111101101101011110110011101111111001001001110100000110001002121111122221222211212122111112211122121112121212212121212222122211122111111111111111111111", "positions_angstrom": [[5.265, 9.789, 6.28], [7.413, 5.826, 9.325], [0.367, 5.718, 13.697], [4.364, 3.748, 6.685], [8.564, 5.487, 10.468], [0.886, 4.448, 12.854], [2.082, 4.79, 7.335], [4.171, 7.804, 8.293], [0.012, 1.104, 7.007], [3.578, 9.813, 12.05], [4.382, 6.175, 8.012], [0.307, 8.926, 6.015], [2.952, 1.602, 7.49], [2.428, 8.924, 16.372], [0.194, 7.787, 10.91], [0.452, 2.044, 18.172], [6.433, 5.431, 12.547], [5.263, 8.869, 7.657], [10.23, 4.154, 11.709], [6.983, 0.687, 15.291], [6.665, 4.502, 8.805], [3.352, 8.39, 11.276], [1.793, 2.94, 9.227], [0.81, 10.486, 6.118], [5.901, 1.873, 15.053], [8.231, 9.89, 6.252], [0.434, 10.427, 13.829], [5.949, 6.924, 11.84], [2.267, 4.483, 12.013], [1.211, 0.555, 12.517], [0.596, 0.721, 8.505], [5.868, 4.455, 13.735], [0.969, 3.221, 13.911], [3.448, 6.298, 5.644], [4.139, 8.991, 5.354], [9.816, 7.863, 12.24], [2.649, 0.628, 11.733], [6.936, 2.766, 10.86], [2.056, 1.378, 8.823], [1.042, 9.003, 14.136], [9.636, 8.311, 9.761], [9.335, 0.062, 14.032], [6.408, 6.772, 10.261], [5.751, 5.326, 15.109], [10.11, 4.989, 10.295], [3.344, 2.036, 12.108], [1.498, 8.148, 5.224], [10.365, 4.466, 8.812], [0.72, 2.63, 15.384], [6.758, 9.815, 5.593], [2.825, 8.132, 7.435], [5.936, 3.33, 9.817], [8.307, 6.558, 8.104], [2.994, 7.885, 5.827], [3.965, 8.267, 9.798], [2.59, 0.583, 10.103], [3.637, 3.613, 11.915], [8.932, 0.849, 6.644], [1.73, 8.327, 11.135], [9.318, 9.075, 5.326], [3.603, 5.219, 6.905], [0.397, 2.699, 6.896], [4.455, 2.186, 7.291], [5.073, 0.924, 6.454], [4.563, 3.969, 10.651], [0.573, 6.254, 10.484], [5.297, 2.321, 8.69], [10.45, 8.149, 7.434], [1.056, 3.74, 8.005], [4.356, 7.287, 12.042], [9.045, 8.014, 8.263], [8.076, 9.159, 7.685], [2.204, 5.671, 23.716], [3.987, 7.356, 18.009], [9.199, 5.671, 23.713], [9.242, 8.587, 18.306], [2.06, 3.009, 16.264], [3.992, 5.949, 19.585], [8.428, 6.835, 14.921], [7.49, 0.709, 19.656], [9.192, 2.861, 23.772], [2.198, 0.42, 23.722], [0.45, 1.712, 23.35], [0.454, 0.459, 21.767], [9.281, 3.311, 18.401], [9.206, 9.55, 22.253], [9.204, 0.422, 23.724], [0.45, 3.185, 21.964], [3.951, 6.96, 23.348], [0.47, 9.875, 18.207], [5.705, 4.565, 19.998], [5.701, 8.11, 23.776], [7.47, 5.953, 19.617], [5.697, 0.42, 23.709], [2.185, 8.57, 18.376], [7.459, 0.453, 21.766], [2.202, 4.298, 22.245], [9.143, 4.552, 20.048], [2.208, 7.052, 19.794], [2.269, 4.56, 20.08], [5.8, 3.262, 18.267], [5.738, 1.847, 19.707], [9.197, 4.296, 22.247], [7.437, 5.707, 21.766], [0.466, 5.985, 19.605], [3.973, 0.688, 19.67], [3.744, 1.968, 18.03], [5.694, 4.3, 22.249], [2.204, 2.863, 23.773], [5.736, 7.102, 19.779], [2.201, 8.113, 23.774], [7.487, 9.895, 18.123], [9.245, 7.075, 19.789], [5.86, 8.194, 16.136], [7.456, 8.431, 21.964], [9.191, 9.817, 20.078], [5.697, 5.668, 23.727], [9.18, 9.046, 16.302], [3.939, 0.451, 21.761], [9.203, 1.88, 19.914], [5.702, 9.542, 22.245], [5.694, 2.861, 23.773], [2.266, 9.804, 20.068], [3.952, 8.427, 21.956], [5.714, 9.822, 20.069], [3.946, 1.711, 23.342], [2.144, 3.233, 18.522], [3.948, 3.175, 21.948], [5.552, 2.9, 16.305], [7.451, 6.96, 23.35], [0.454, 8.431, 21.954], [0.456, 5.708, 21.761], [7.444, 3.181, 21.954], [0.443, 0.698, 19.72], [0.454, 6.964, 23.344], [2.203, 9.549, 22.247], [3.956, 5.704, 21.764], [5.782, 8.561, 18.291], [7.514, 7.297, 17.99], [2.197, 1.836, 19.998], [7.447, 1.714, 23.344], [9.206, 8.11, 23.776], [3.959, 4.552, 17.989], [0.475, 4.577, 18.17], [7.106, 6.271, 16.281], [7.551, 8.885, 14.62], [6.53, 2.991, 13.973], [3.667, 4.497, 15.69], [4.468, 1.167, 14.798], [8.921, 0.759, 16.206], [7.429, 4.659, 17.96], [3.076, 0.581, 16.259], [3.932, 7.688, 15.984], [9.774, 2.884, 16.061], [4.048, 9.922, 18.067], [7.656, 2.067, 17.946], [0.928, 0.969, 15.186], [6.914, 7.885, 12.703], [0.484, 7.345, 17.864], [0.693, 7.372, 15.386], [8.762, 6.193, 12.899], [2.668, 6.294, 15.493], [4.298, 4.113, 13.382]]}, "structure_after_r2SCAN": {"cell_angstrom": [10.5, 10.5, 29.0], "elements": "Si Si O O O Si O Si Si O O Si O O Si O O O O O O Si O O Si Si Si Si O O O Si O O O O Si O Si O O O O O Si O O O Si O O Si O Si O O Si O O O Si O Si O O O O O Si O Si O O O O Hf O Hf O Hf O O Hf O Hf Hf O O Hf O O O Hf O Hf O Hf O O O Hf O Hf O Hf Hf O Hf O O O O O O O O O O O O Hf O O O O Hf Hf O O Hf O O O Hf Hf Hf O Hf O O Hf O O O Mg Y O Y O Y O Y Mg O O O O O O Y Y O O", "tags": "0110110001000111101101101011110110011101111111001001001110100000110001002121111122221222211212122111112211122121112121212212121212222122211122111111111111111111111", "positions_angstrom": [[5.265, 9.789, 6.28], [7.432, 5.809, 9.302], [0.559, 5.627, 13.608], [4.364, 3.748, 6.685], [8.575, 5.426, 10.446], [1.031, 4.344, 12.77], [2.082, 4.79, 7.335], [4.171, 7.804, 8.293], [0.012, 1.104, 7.007], [3.706, 9.764, 11.986], [4.382, 6.175, 8.012], [0.307, 8.926, 6.015], [2.952, 1.602, 7.49], [2.906, 8.742, 16.127], [0.215, 7.796, 10.934], [0.98, 1.836, 17.972], [6.581, 5.389, 12.386], [5.263, 8.869, 7.657], [10.31, 4.06, 11.675], [7.354, 0.544, 15.062], [6.665, 4.502, 8.805], [3.409, 8.322, 11.282], [1.776, 2.931, 9.238], [0.81, 10.486, 6.118], [6.274, 1.732, 14.824], [8.231, 9.89, 6.252], [0.756, 10.324, 13.688], [6.033, 6.887, 11.771], [2.4, 4.421, 11.939], [1.384, 0.541, 12.366], [0.596, 0.721, 8.505], [6.12, 4.309, 13.513], [1.145, 3.097, 13.79], [3.448, 6.298, 5.644], [4.139, 8.991, 5.354], [9.853, 7.906, 12.289], [2.828, 0.589, 11.617], [6.852, 2.806, 10.93], [2.056, 1.378, 8.823], [1.428, 8.917, 13.914], [9.657, 8.279, 9.769], [9.666, -0.054, 13.899], [6.443, 6.793, 10.185], [6.065, 5.166, 14.918], [10.119, 4.94, 10.295], [3.531, 1.988, 11.978], [1.498, 8.148, 5.224], [10.365, 4.466, 8.812], [1.077, 2.46, 15.255], [6.758, 9.815, 5.593], [2.825, 8.132, 7.435], [5.949, 3.337, 9.8], [8.307, 6.558, 8.104], [2.994, 7.885, 5.827], [3.992, 8.223, 9.799], [2.701, 0.533, 10.006], [3.773, 3.572, 11.806], [8.932, 0.849, 6.644], [1.78, 8.271, 11.127], [9.318, 9.075, 5.326], [3.603, 5.219, 6.905], [0.397, 2.699, 6.896], [4.455, 2.186, 7.291], [5.073, 0.924, 6.454], [4.563, 4.047, 10.506], [0.527, 6.224, 10.598], [5.297, 2.321, 8.69], [10.45, 8.149, 7.434], [1.056, 3.74, 8.005], [4.433, 7.224, 12.035], [9.045, 8.014, 8.263], [8.076, 9.159, 7.685], [2.742, 5.461, 23.471], [4.499, 7.133, 17.752], [9.737, 5.461, 23.468], [9.757, 8.374, 18.066], [2.461, 2.833, 16.049], [4.507, 5.746, 19.35], [8.696, 6.735, 14.72], [7.99, 0.508, 19.422], [9.73, 2.651, 23.527], [2.736, 0.21, 23.477], [0.988, 1.502, 23.105], [0.992, 0.249, 21.522], [9.793, 3.104, 18.182], [9.744, 9.34, 22.008], [9.742, 0.212, 23.479], [0.987, 2.975, 21.719], [4.489, 6.75, 23.104], [1.012, 9.663, 17.982], [6.226, 4.366, 19.778], [6.239, 7.9, 23.531], [7.984, 5.761, 19.378], [6.235, 0.21, 23.464], [2.707, 8.355, 18.135], [7.997, 0.243, 21.521], [2.74, 4.088, 22.0], [9.671, 4.355, 19.82], [2.73, 6.849, 19.555], [2.784, 4.361, 19.862], [6.328, 3.08, 18.043], [6.227, 1.643, 19.463], [9.734, 4.086, 22.002], [7.975, 5.497, 21.521], [0.982, 5.781, 19.365], [4.482, 0.48, 19.422], [4.184, 1.734, 17.783], [6.232, 4.09, 22.004], [2.742, 2.652, 23.528], [6.242, 6.903, 19.533], [2.739, 7.903, 23.529], [8.023, 9.738, 17.844], [9.762, 6.869, 19.553], [6.313, 8.043, 15.931], [7.994, 8.221, 21.719], [9.704, 9.606, 19.832], [6.234, 5.458, 23.482], [9.735, 8.838, 16.076], [4.477, 0.241, 21.516], [9.716, 1.663, 19.679], [6.24, 9.332, 22.0], [6.232, 2.651, 23.528], [2.804, 9.587, 19.829], [4.49, 8.217, 21.711], [6.256, 9.62, 19.82], [4.484, 1.501, 23.097], [2.649, 3.015, 18.331], [4.486, 2.965, 21.703], [6.007, 2.716, 16.114], [7.988, 6.75, 23.105], [0.992, 8.221, 21.709], [0.994, 5.498, 21.516], [7.982, 2.971, 21.709], [0.965, 0.481, 19.483], [0.992, 6.754, 23.099], [2.741, 9.338, 22.002], [4.493, 5.494, 21.52], [6.274, 8.371, 18.034], [8.015, 7.118, 17.764], [2.716, 1.63, 19.81], [7.985, 1.504, 23.1], [9.744, 7.9, 23.531], [4.448, 4.338, 17.792], [0.991, 4.371, 17.947], [7.419, 6.195, 16.035], [8.022, 8.804, 14.269], [6.84, 2.878, 13.749], [4.032, 4.354, 15.539], [4.829, 1.05, 14.576], [9.249, 0.546, 16.075], [7.928, 4.463, 17.75], [3.476, 0.407, 16.037], [4.397, 7.512, 15.701], [10.149, 2.683, 15.982], [4.553, 9.707, 17.828], [8.134, 1.88, 17.754], [1.286, 0.813, 15.036], [7.015, 7.838, 12.602], [0.99, 7.136, 17.637], [1.098, 7.288, 15.189], [8.951, 6.047, 12.78], [3.061, 6.145, 15.281], [4.53, 3.987, 13.242]]}, "run_times": ["melt and quench of 2 cells with the learned potential PET-MAD, 64 runs (163 atoms): 2,088 to 6,359 s each on 4 vCPUs (AMD EPYC, Intel Xeon).", "r²SCAN relaxation, 127 runs (163 atoms): 118 to 863 s each on 16 vCPUs (AMD EPYC, Intel Xeon).", "HSE06 single point, 4 runs (163 atoms): 732 to 803 s each on 16 vCPUs (AMD EPYC, Intel Xeon)."]}